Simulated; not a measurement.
{"property": "binding of a point defect to a dislocation", "host": "C", "host_structure": "diamond-cubic", "dislocation": "Frank partial of interstitial type", "burgers_vector": "1/3⟨111⟩, 2.06 Å long", "line": "⟨110⟩", "fault_plane": "{111}", "form": "5/7 ring, with every atom fourfold (rings as seen along the line)", "defect": "W in place of C", "series": ["Substitutes for C, and its vacancy, at the Frank partial of interstitial type in diamond, by defect", "W in place of C at the dislocations of diamond, by dislocation", "Substitutional W at the Frank partial of interstitial type in diamond-cubic elements, by host"], "definition": "The defect's energy in the perfect crystal less that at its best place found at the core, each over the same cell without it, so that a positive value means attraction. The defect is defined by the atoms added and removed, and may take any shape. The main value has the Fermi level at the middle of each method's own gap, and on each side the charge that HSE06 makes stable there, among those found. The cores' own bands keep their filling.", "cell": "A periodic cell of 624 atoms, 10.1 Å long along the line, has two straight dislocations of opposite sign, joined by a ribbon of extrinsic stacking fault. Each lies 13 Å from the nearest other, and the cell was strained to cancel its mean stress, except along the line. One dislocation takes the defect.", "method": "Plane-wave PAW DFT in our DFT code, at 0 K, with no vibrations or spin–orbit coupling. Every run has a cutoff of 330 eV (the middle of its fade, and below the program's default for many elements) and Gaussian smearing of 0.01 eV. r²SCAN relaxed the structures, at its own lattice. The values in HSE06 and a dielectric-dependent r²SCAN hybrid (17.3% exact exchange, which is 1/ε∞ in r²SCAN) are single points on those. Each supercell's energy follows our DFT code's search for lower electronic states, magnetic ones included. The reference is a perfect supercell of 576 atoms with the same length along the line. Forces are under 0.02 eV/Å, at the k-point (¼, ¼, ¼). Charged cells have Kumagai and Oba's correction, with r²SCAN's static permittivity (a mean of 5.8), and the two cells are aligned by the potential at the atoms farthest from the cores. A charge counts only where our own test finds its carriers bound to the defect, and not spread through the cell or along a core. A carrier that only a hybrid's own relaxation would trap is missed.", "search": "At the core the learned potential PET-MAD made 65 relaxations, from unlike sites and from random leaps. At each charge of the main search another learned potential relaxed 45 starts. DFT relaxed 13 structures: the lowest of those and some sites picked for their strain or bonding, and at other charges its own lowest. The perfect crystal was searched likewise, with 11 in DFT, some from forms that were found in another supercell.", "known_errors": "This kind of calculation missed its small check against measurements. In Si, r²SCAN binds neutral O 44% and neutral B 90% more strongly than measured, and neutral Au 53% more weakly, though measurements average over sites. A weaker check of sites, mostly against images of nitride alloys, passed with 9 of 10: in eight cases in GaN, AlN and diamond (four from one experiment) r²SCAN puts the solute on the observed side of the core, as its size alone would, and in GaN it picks the dislocation that gathers more Al, but not the one that gathers more Mg. Binding energies in other hosts, and the charge levels, are unchecked. In 15 repeats, a cell with 1.8 times the atoms changed r²SCAN's binding by 0.025 eV (3%) on average, and by up to 0.08 eV (20%) for a charged dopant in GaAs. In 5, a longer line changed it by 0.016 eV (1%) on average. In 29 random cases, two searches from different seeds, one twice as wide and neither with exchanges of atoms, gave main values within 0.05 eV in 25. For a vacancy and an interstitial in SiC they differed by 0.6 and 0.7 eV (19 and 66%). In 6 cases the energy at some charge differed by over 0.1 eV, so the other charges and the levels are less sure. On 67 bindings in 14 semiconductors, r²SCAN in VASP differed by 0.024 eV (2%) on average, and at most by 0.18 eV (43%), for Cu in InP. That leaves out five in which VASP ended in another spin state, and those in which it gave no value. In 58 tests of r²SCAN, PBEsol and RPBE on small cells, these settings gave forces within 0.5% of those at 600 eV with the default cores.", "charge": {"at_the_core": 0, "in_the_perfect_crystal": 0}, "binding_energy_eV": {"r²SCAN": 8.08, "HSE06": 8.11, "dielectric-dependent r²SCAN hybrid": 8.03}, "agreement": "All find attraction. They span 0.08 eV, or 1% of their mean size.", "by_charge": {"+2": {"r²SCAN at the core": "8 C at 1.94–2.33 Å, 0.0 μB", "r²SCAN in the perfect crystal": "7 C at 1.82–2.18 Å, 0.0 μB", "binding_eV": {"r²SCAN": 8.12, "HSE06": 7.98}}, "+1": {"r²SCAN at the core": "8 C at 1.95–2.36 Å, 1.0 μB", "r²SCAN in the perfect crystal": "4 C at 1.86 Å, 1.0 μB", "binding_eV": {"r²SCAN": 8.07, "HSE06": 7.97}}, "0": {"r²SCAN at the core": "8 C at 1.92–2.32 Å, 0.0 μB", "r²SCAN in the perfect crystal": "4 C at 1.86 Å, 2.0 μB", "binding_eV": {"r²SCAN": 8.08, "HSE06": 8.11}}, "−1": {"r²SCAN at the core": "6 C at 1.92–2.34 Å, 1.0 μB", "r²SCAN in the perfect crystal": "4 C at 1.86 Å, 1.0 μB", "binding_eV": {"r²SCAN": 9.6, "HSE06": 9.63}}, "−2": {"r²SCAN at the core": "6 C at 1.93–2.34 Å, 2.0 μB", "r²SCAN in the perfect crystal": "6 C at 1.76–2.12 Å, 0.0 μB", "binding_eV": {"r²SCAN": 10.69, "HSE06": 10.58}}, "−3": {"r²SCAN at the core": "not calculated", "r²SCAN in the perfect crystal": "7 C at 1.75–2.15 Å, 1.0 μB, and metastable, as freeing carriers to a band gains 0.34 eV"}}, "charge_levels": {"about": "Transitions between the charges that count, in eV above the perfect crystal's valence edge, so with no shallow, hydrogen-like ones. HSE06 has only the charges that r²SCAN makes stable, or nearly so, in or near its gap, at the core or in the crystal. The core's are given only within the window in which the clean core stays neutral, as judged by the clean array's bands and by opening a bond to trap two carriers. Here it's narrowed by a deeper trap, which separate runs found by relaxing a guest's charged form without the guest.", "r²SCAN": {"crystal's_gap": 4.38, "in_the_perfect_crystal": {"+1/0": 0.77, "0/−1": 3.72, "−1/−2": 4.3}, "window": [0.14, 3.3], "at_the_core": {"+1/0": 0.76, "0/−1": 2.21, "−1/−2": 3.2}, "binding_eV_with_the_Fermi_level_at_the_window's_ends": [8.07, 9.27]}, "HSE06": {"crystal's_gap": 5.29, "in_the_perfect_crystal": {"+2/+1": 0.41, "+1/0": 1.29, "0/−1": 4.28, "−1/−2": 4.8, "−2/−3": 5.28}, "window": [0.15, 3.95], "at_the_core": {"+2/+1": 0.42, "+1/0": 1.14, "0/−1": 2.76, "−1/−2": 3.85}, "binding_eV_with_the_Fermi_level_at_the_window's_ends": [7.98, 9.4]}}, "by_place": {"about": "r²SCAN's binding at each unlike place that it relaxed, with the charge 0 there and in the perfect crystal.", "columns": ["x from the core's middle (Å)", "y", "the clean site's volume (% over the crystal's)", "nearest atoms", "binding (eV)"], "rows": [[-1.6, 0.1, 11.5, "8 C at 1.92–2.32 Å, with 0 μB, for 2 in the crystal", 8.08], [-1.2, 0.0, 11.5, "6 C at 1.92–2.34 Å, with 0 μB, for 2 in the crystal", 7.57], [-0.4, -0.7, 9.3, "6 C at 1.89–2.05 Å, with 0 μB, for 2 in the crystal", 7.5], [-1.3, 1.2, 18.4, "6 C at 1.87–2.28 Å, with 0 μB, for 2 in the crystal", 6.18], [5.0, -7.3, 0.1, "4 C at 1.86–1.87 Å", 0.17, "between the dislocations"], [2.1, -1.7, -14.4, "8 C at 1.86–2.23 Å, with 0 μB, for 2 in the crystal", -1.52]]}, "structures_in_r²SCAN": {"about": "Of the main states. Atoms are given in Å from the guest, with z along the line, and at the core y normal to {111}. The crystal's nearest neighbours are 1.54 Å apart. A Löwdin charge depends on its basis, and suits only a comparison of the two places.", "clean_core": {"period_ang": 2.52, "in_5.03_ang_of_line": {"rings_of_3_4_5_or_7_atoms": {"5": 4, "7": 6}, "atoms_without_their_four_usual_neighbours": {}}, "shortest_and_longest_bonds_ang": {"C–C": [1.44, 1.8]}, "least_and_greatest_bond_angle_deg": [94, 130]}, "at_the_core": {"ang_from_the_core's_middle": 1.6, "side": "away from the extra half-plane (stretched)", "clean_site's_Voronoi_volume_percent_over_the_crystal's": 11.5, "clean_site's_neighbours": {"C": 4}, "electron's_potential_energy_at_the_clean_site_over_the_far_atoms'_eV": -0.42, "nearest_atoms": "8 C at 1.92–2.32 Å", "ang_off_its_site": 0.73, "host_atoms_that_moved_over_0.3_bonds": 1, "Lowdin_charge_e": 1.06, "moment_added_to_the_cell_muB": 0.0, "atoms": ["W 0.00 0.00 0.00", "C 1.01 -1.33 0.95", "C -1.59 -0.87 -0.84", "C 0.20 1.81 -0.94", "C 0.10 -0.72 1.92", "C 0.72 -1.01 -1.77", "C -2.21 -0.31 0.42", "C 0.19 1.75 1.48", "C -0.59 2.22 0.30", "C -1.41 -0.95 1.77", "C 2.06 -0.44 -1.28", "C 2.51 0.43 0.15", "C -2.13 1.40 0.36", "C 2.22 -0.50 1.33"]}, "in_the_perfect_crystal": {"nearest_atoms": "4 C at 1.86 Å", "ang_off_its_site": 0.01, "host_atoms_that_moved_over_0.3_bonds": 0, "Lowdin_charge_e": 0.85, "moment_added_to_the_cell_muB": 2.0, "guest's_Hirshfeld_moment_muB": 1.3, "relaxation_volume_from_the_cell's_pressure_ang3": 15.5, "atoms": ["W 0.00 0.00 0.00", "C 0.89 -0.63 1.51", "C 0.89 -0.63 -1.51", "C -1.76 -0.63 0.00", "C 0.01 1.86 0.00", "C 0.02 -0.02 -2.58", "C 0.02 -0.02 2.58", "C -2.25 -0.02 -1.28", "C -0.74 2.13 -1.28", "C -2.25 -0.02 1.28", "C -0.74 2.13 1.28", "C 1.49 2.13 0.00", "C -1.51 -2.11 0.00", "C 2.25 -0.02 1.31", "C 2.25 -0.02 -1.31", "C 0.77 -2.11 -1.31", "C 0.77 -2.11 1.31"]}}, "run_times": ["r²SCAN relaxation of the host alone in the dipole's cell, with a search for lower electronic states, in our DFT code (624 atoms): 456 s on 8 vCPUs (AMD EPYC).", "a search of a defect's sites and shapes, with the learned potential PET-MAD, 2 runs (576 to 624 atoms): 322 to 493 s each on 16 vCPUs (Intel Xeon).", "r²SCAN relaxation of the defect in the dipole's cell, with a search for lower electronic states, in our DFT code, 13 runs (624 atoms): 23 to 81 s each on one H100.", "relaxations with a learned potential, and not DFT, 11 runs (576 to 624 atoms): 6 to 34 s each on one shared H100.", "r²SCAN relaxation of the host after the guest has left, in the dipole's cell, with a search for lower electronic states, in our DFT code, 4 runs (624 atoms): 15 to 16 s each on one H100.", "HSE06 single point of the defect in the dipole's cell, with a search for lower electronic states, in our DFT code, 5 runs (624 atoms): 27 to 42 s each on one H100.", "HSE06 single point of the host alone in the dipole's cell, with a search for lower electronic states, in our DFT code (624 atoms): 30 s on one H200.", "r²SCAN relaxation of carriers that the clean core traps, in the dipole's cell, with a search for lower electronic states, in our DFT code, 2 runs (624 atoms): 412 to 2,054 s each on 8 vCPUs (AMD EPYC).", "dielectric-dependent r²SCAN hybrid single point of the defect in the dipole's cell, with a search for lower electronic states, in our DFT code (624 atoms): 43 s on one H100.", "dielectric-dependent r²SCAN hybrid single point of the host alone in the dipole's cell, with a search for lower electronic states, in our DFT code (624 atoms): 30 s on one H200.", "r²SCAN relaxation of the host alone in the perfect supercell, with a search for lower electronic states, in our DFT code (576 atoms): 261 s on 8 vCPUs (AMD EPYC).", "r²SCAN relaxation of the defect in the perfect supercell, with a search for lower electronic states, in our DFT code, 11 runs (576 atoms): 18 to 75 s each on one H100.", "HSE06 single point of the defect in the perfect supercell, with a search for lower electronic states, in our DFT code, 6 runs (576 atoms): 24 to 47 s each on one H100.", "HSE06 single point of the host alone in the perfect supercell, with a search for lower electronic states, in our DFT code (576 atoms): 25 s on one H200.", "dielectric-dependent r²SCAN hybrid single point of the defect in the perfect supercell, with a search for lower electronic states, in our DFT code (576 atoms): 45 s on one H100.", "dielectric-dependent r²SCAN hybrid single point of the host alone in the perfect supercell, with a search for lower electronic states, in our DFT code (576 atoms): 42 s on one H200."]}